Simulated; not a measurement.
{"material": "amorphous Ti₀.₆Al₀.₄O₁.₈ on GaN", "family": "amorphous insulators on GaN and silicon carbide", "design": {"channel": "GaN", "host": "Ti", "guest": "Al", "share": 0.4, "nitrogen": 0}, "what": "one cell of amorphous Ti₀.₆Al₀.₄O₁.₈", "formula": "Al16Ti24O72", "method": "Quenched from the melt with the learned potential PET-MAD, which also gave the vibrations, and relaxed with its cell in r²SCAN (our DFT code). The gap with vibrations is from one snapshot, so its difference from the gap at rest is noisy. A gap is at Γ. It passes over one filled level for every 20 anions, and up to as many empty ones that are spread over fewer than ten atoms. The optical permittivity is from r²SCAN in VASP.", "check_against_measurements": {"summary": "Barriers for holes were compared with 18 photoemission values from three groups, mostly of simple oxides on GaN. A change of insulator within one group's values was 0.63 eV off, against 1.03 eV for predicting no change, but among the metal oxides alone it was hardly better than predicting no change. Barriers for electrons failed the same check (1.6 eV off, no better than no change), and oxynitrides, the interface's own dipole and the other properties are unchecked.", "properties": {"barrier for holes": {"bar": "missed, with an error in a change of 0.63 eV, where 0.5 was allowed and predicting no change gives 1.03", "least_change_taken_as_resolved": "0.65 eV"}}, "failed": {"barrier for electrons": "an error in a change of 1.63 eV, against a bar of 0.50 and 1.60 for predicting no change"}}, "known_limit": "Against 12 measured cases on GaN and SiC, ten of this method's conduction edges were within about 0.8 eV, as often high as low. MgO's was about 3 eV too low, and that of an oxide of Al and Ti 1.5 eV too high. So a change in the barrier for electrons between insulators was no better than predicting none.", "caveats": ["By our own rule, a cell is partly crystallised if its cations' strongest Bragg peak is over half a perfect crystal's. Glassy ones have 0.15 to 0.4 of it, and some lie between.", "The hybrid's gaps of these glasses can miss those of real films by about 2 eV either way. Silica's is 9.9 eV against a measured 8.9 (Afanas'ev and Stesmans, 2000), and MgO's barriers on GaN are 2.3 eV for holes and 0.1 for electrons, against a measured 1.2 and 2.8 (Supardan and colleagues, 2019)."], "quench_ps": 14.1, "partly_crystallised": false, "density_g_cm3": 3.044, "optical_permittivity_zz": 3.652, "gap_ev": {"r2scan": 3.466, "hse06": 4.67, "dielectric_dependent_pbe0": 5.676, "dielectric_dependent_pbe0_with_vibrations": 5.454}, "cations": {"Al": {"anions_around": 4.25, "median_bond_angstrom": 1.788}, "Ti": {"anions_around": 5.083, "median_bond_angstrom": 1.902}}, "largest_force_left_ev_angstrom": 0.05, "structure_from_learned_potential": {"lattice_angstrom": [[11.465, 0.0, 0.0], [0.0, 11.465, 0.0], [0.0, 0.0, 11.465]], "sites_fractional": [["Ti", 0.3001, 0.3084, 0.1048], ["Al", 0.8979, 0.0642, 0.6219], ["O", 0.7316, 0.82, 0.4667], ["Ti", 0.8241, 0.4605, 0.5152], ["O", 0.4587, 0.455, 0.6304], ["O", 0.1207, 0.9336, 0.6123], ["Ti", 0.7999, 0.1085, 0.2429], ["Ti", 0.5186, 0.8366, 0.6561], ["Ti", 0.6065, 0.1689, 0.615], ["O", 0.2939, 0.6532, 0.9147], ["Ti", 0.215, 0.5161, 0.874], ["O", 0.9246, 0.7346, 0.7758], ["O", 0.0551, 0.8907, 0.0961], ["O", 0.5906, 0.1105, 0.4429], ["O", 0.5627, 0.9749, 0.5999], ["O", 0.9282, 0.2154, 0.2637], ["O", 0.6629, 0.2941, 0.0048], ["O", 0.3767, 0.8536, 0.5576], ["O", 0.9222, 0.5072, 0.3845], ["Ti", 0.3463, 0.3096, 0.6791], ["O", 0.7496, 0.0809, 0.5914], ["O", 0.0202, 0.4067, 0.1985], ["O", 0.5391, 0.6922, 0.5756], ["Ti", 0.0379, 0.85, 0.731], ["O", 0.4458, 0.297, 0.1529], ["Ti", 0.4103, 0.5885, 0.5396], ["O", 0.7991, 0.3358, 0.4207], ["O", 0.6811, 0.5965, 0.7318], ["O", 0.4492, 0.2151, 0.5716], ["O", 0.6792, 0.5279, 0.5249], ["O", 0.9102, 0.9531, 0.7321], ["Ti", 0.0907, 0.7815, 0.1989], ["Ti", 0.8687, 0.3811, 0.2852], ["Al", 0.6661, 0.2643, 0.8522], ["O", 0.5579, 0.1738, 0.7825], ["O", 0.3717, 0.6101, 0.1648], ["Ti", 0.7168, 0.6931, 0.5862], ["Ti", 0.739, 0.8531, 0.0681], ["O", 0.8632, 0.6339, 0.5707], ["Al", 0.8257, 0.8436, 0.3389], ["Al", 0.8056, 0.8286, 0.8157], ["Ti", 0.3101, 0.5652, 0.2979], ["O", 0.5284, 0.5907, 0.9734], ["O", 0.1964, 0.4398, 0.0152], ["O", 0.0078, 0.1009, 0.9525], ["O", 0.7586, 0.4213, 0.1913], ["Al", 0.3188, 0.8261, 0.8853], ["O", 0.3562, 0.9872, 0.914], ["O", 0.082, 0.7237, 0.6304], ["Ti", 0.3256, 0.835, 0.3835], ["Al", 0.9548, 0.9826, 0.0264], ["O", 0.1922, 0.8098, 0.4617], ["O", 0.5185, 0.1094, 0.0085], ["O", 0.322, 0.175, 0.7503], ["Al", 0.1275, 0.5018, 0.1437], ["Al", 0.2695, 0.0876, 0.2807], ["O", 0.8529, 0.9007, 0.946], ["Al", 0.6824, 0.9853, 0.4844], ["Ti", 0.663, 0.5966, 0.8981], ["O", 0.0602, 0.3097, 0.7984], ["Al", 0.5697, 0.2219, 0.1027], ["O", 0.9365, 0.9877, 0.4942], ["O", 0.8061, 0.2104, 0.8227], ["O", 0.0832, 0.4999, 0.5673], ["O", 0.7671, 0.9911, 0.3469], ["O", 0.9841, 0.828, 0.3318], ["O", 0.9824, 0.1925, 0.6149], ["O", 0.0773, 0.5512, 0.805], ["O", 0.9051, 0.3181, 0.0128], ["O", 0.1155, 0.3425, 0.3894], ["Ti", 0.9468, 0.2321, 0.8928], ["Al", 0.2645, 0.3295, 0.4332], ["O", 0.7866, 0.7865, 0.2003], ["O", 0.3934, 0.8113, 0.0235], ["O", 0.1381, 0.0407, 0.3501], ["O", 0.2974, 0.6444, 0.6233], ["O", 0.5977, 0.9088, 0.1015], ["Ti", 0.4487, 0.9654, 0.0628], ["O", 0.2421, 0.8167, 0.2479], ["Al", 0.0735, 0.4968, 0.4151], ["Al", 0.7768, 0.3933, 0.043], ["O", 0.6183, 0.4084, 0.8197], ["Al", 0.4392, 0.1206, 0.4463], ["O", 0.3912, 0.6803, 0.3948], ["Al", 0.0745, 0.2704, 0.254], ["O", 0.7759, 0.5227, 0.968], ["O", 0.3452, 0.464, 0.4308], ["O", 0.3314, 0.2062, 0.3718], ["O", 0.37, 0.9938, 0.3842], ["Ti", 0.9962, 0.5972, 0.6766], ["O", 0.1949, 0.2027, 0.1866], ["O", 0.3276, 0.2379, 0.9657], ["Ti", 0.0466, 0.3279, 0.6477], ["O", 0.8364, 0.0109, 0.1259], ["O", 0.696, 0.8143, 0.6992], ["O", 0.6683, 0.1755, 0.2095], ["O", 0.3583, 0.0284, 0.1673], ["Ti", 0.2435, 0.8032, 0.6258], ["O", 0.4264, 0.8146, 0.7759], ["O", 0.2209, 0.3104, 0.5838], ["Al", 0.4054, 0.6577, 0.0267], ["O", 0.2521, 0.4276, 0.2187], ["O", 0.1539, 0.593, 0.3279], ["Ti", 0.0698, 0.9347, 0.4428], ["O", 0.0875, 0.6471, 0.1176], ["O", 0.7081, 0.7538, 0.9293], ["O", 0.9031, 0.4253, 0.6509], ["Ti", 0.4065, 0.1338, 0.8781], ["O", 0.19, 0.8371, 0.7965], ["O", 0.6705, 0.3114, 0.6193], ["Ti", 0.6128, 0.4558, 0.6709], ["O", 0.3021, 0.4191, 0.7894]]}, "structure_after_r2scan": {"lattice_angstrom": [[11.295, -0.17, 0.126], [-0.17, 11.159, -0.23], [0.126, -0.23, 11.833]], "sites_fractional": [["Ti", 0.2996, 0.2998, 0.1074], ["Al", 0.9022, 0.0598, 0.6259], ["O", 0.7321, 0.8145, 0.4615], ["Ti", 0.8112, 0.4397, 0.5209], ["O", 0.4531, 0.4539, 0.6264], ["O", 0.1224, 0.9392, 0.6152], ["Ti", 0.7916, 0.1058, 0.2435], ["Ti", 0.5189, 0.8393, 0.6556], ["Ti", 0.6113, 0.1668, 0.6183], ["O", 0.2844, 0.6498, 0.9138], ["Ti", 0.2027, 0.5061, 0.8733], ["O", 0.9219, 0.7339, 0.7749], ["O", 0.06, 0.9006, 0.0997], ["O", 0.601, 0.1094, 0.4464], ["O", 0.5693, 0.9799, 0.6024], ["O", 0.9248, 0.2096, 0.2645], ["O", 0.6669, 0.3056, 0.0051], ["O", 0.3789, 0.8584, 0.5589], ["O", 0.9203, 0.4952, 0.3981], ["Ti", 0.3458, 0.3032, 0.6805], ["O", 0.7572, 0.0859, 0.5901], ["O", 0.0188, 0.4011, 0.2078], ["O", 0.5401, 0.6933, 0.5722], ["Ti", 0.0383, 0.8524, 0.7302], ["O", 0.4464, 0.2982, 0.1518], ["Ti", 0.4105, 0.5848, 0.5327], ["O", 0.7831, 0.323, 0.4119], ["O", 0.6749, 0.6014, 0.731], ["O", 0.4544, 0.2114, 0.5736], ["O", 0.6734, 0.5223, 0.5273], ["O", 0.9087, 0.9576, 0.738], ["Ti", 0.0904, 0.7907, 0.1991], ["Ti", 0.8633, 0.3804, 0.287], ["Al", 0.6684, 0.2713, 0.8558], ["O", 0.5619, 0.1763, 0.7797], ["O", 0.3585, 0.6186, 0.1622], ["Ti", 0.7182, 0.695, 0.5834], ["Ti", 0.7403, 0.8515, 0.0655], ["O", 0.8612, 0.628, 0.5734], ["Al", 0.8236, 0.8365, 0.3316], ["Al", 0.804, 0.8334, 0.8157], ["Ti", 0.3101, 0.5624, 0.2945], ["O", 0.5194, 0.5897, 0.974], ["O", 0.1831, 0.4356, 0.0109], ["O", 0.0085, 0.1127, 0.9609], ["O", 0.7655, 0.4352, 0.1918], ["Al", 0.3169, 0.822, 0.8815], ["O", 0.3501, 0.9873, 0.9157], ["O", 0.0768, 0.725, 0.6271], ["Ti", 0.3288, 0.8324, 0.384], ["Al", 0.9601, 0.9875, 0.0292], ["O", 0.1919, 0.8064, 0.4638], ["O", 0.5229, 0.1127, 0.9989], ["O", 0.323, 0.1662, 0.7501], ["Al", 0.1211, 0.497, 0.1393], ["Al", 0.2746, 0.0826, 0.2844], ["O", 0.8609, 0.8978, 0.9477], ["Al", 0.6912, 0.9834, 0.4838], ["Ti", 0.6543, 0.5959, 0.8956], ["O", 0.0666, 0.3127, 0.797], ["Al", 0.5734, 0.226, 0.0984], ["O", 0.9328, 0.9698, 0.5035], ["O", 0.8105, 0.2181, 0.827], ["O", 0.0876, 0.4949, 0.569], ["O", 0.7703, 0.9872, 0.3458], ["O", 0.9837, 0.8245, 0.3283], ["O", 0.9888, 0.1911, 0.6102], ["O", 0.0727, 0.551, 0.7991], ["O", 0.9151, 0.3456, 0.007], ["O", 0.1197, 0.3378, 0.3906], ["Ti", 0.9521, 0.2424, 0.896], ["Al", 0.2656, 0.3243, 0.4393], ["O", 0.7823, 0.7834, 0.1935], ["O", 0.3889, 0.8126, 0.0171], ["O", 0.1412, 0.0401, 0.3616], ["O", 0.2949, 0.6424, 0.6137], ["O", 0.599, 0.9134, 0.0976], ["Ti", 0.4506, 0.9682, 0.0579], ["O", 0.2417, 0.8237, 0.2549], ["Al", 0.0744, 0.4933, 0.4225], ["Al", 0.7822, 0.4118, 0.0456], ["O", 0.6128, 0.413, 0.8209], ["Al", 0.4488, 0.124, 0.4433], ["O", 0.3974, 0.68, 0.3913], ["Al", 0.0755, 0.2656, 0.2595], ["O", 0.7707, 0.539, 0.9705], ["O", 0.3475, 0.4608, 0.4232], ["O", 0.3408, 0.2061, 0.373], ["O", 0.3794, 0.9922, 0.3809], ["Ti", 0.9887, 0.5935, 0.6777], ["O", 0.1954, 0.1915, 0.1931], ["O", 0.3273, 0.2408, 0.9641], ["Ti", 0.0504, 0.3316, 0.6496], ["O", 0.8361, 0.0096, 0.1259], ["O", 0.7003, 0.8199, 0.6946], ["O", 0.6638, 0.1775, 0.204], ["O", 0.367, 0.0334, 0.1682], ["Ti", 0.2419, 0.8052, 0.6225], ["O", 0.4303, 0.8134, 0.7762], ["O", 0.2235, 0.3043, 0.584], ["Al", 0.3931, 0.6563, 0.0256], ["O", 0.2465, 0.4253, 0.2077], ["O", 0.1583, 0.5899, 0.3373], ["Ti", 0.0717, 0.929, 0.4485], ["O", 0.0812, 0.6458, 0.1293], ["O", 0.6982, 0.762, 0.9195], ["O", 0.903, 0.4229, 0.6516], ["Ti", 0.4052, 0.1338, 0.8765], ["O", 0.1918, 0.836, 0.7904], ["O", 0.682, 0.3188, 0.6208], ["Ti", 0.6066, 0.4587, 0.6749], ["O", 0.3025, 0.4157, 0.7906]]}, "run_times": ["r²SCAN and HSE06 on the channel's crystal in our DFT code (4 atoms): 11 s on 16 vCPUs (Intel Xeon).", "melt, quench and vibrations of the glass with PET-MAD, 6 runs (112 atoms): 2,667 to 2,996 s each on 4 vCPUs (AMD EPYC).", "r²SCAN relaxation of the glass in our DFT code, 6 runs (112 atoms): 187 to 575 s each on 16 vCPUs (AMD EPYC, Intel Xeon).", "levels of the glass in our DFT code, once with HSE06 and twice with dielectric-dependent PBE0, 6 runs (112 atoms): 313 to 1,207 s each on 16 vCPUs (AMD EPYC, Intel Xeon).", "melt and quench of the insulator on the channel with PET-MAD, 10 runs (289 atoms): 1,029 to 2,101 s each on 16 vCPUs (AMD EPYC, Intel Xeon).", "r²SCAN relaxation of the stack in our DFT code, 10 runs (379 atoms): 300 to 1,077 s each on 16 vCPUs (AMD EPYC, Intel Xeon)."]}